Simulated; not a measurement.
{"formula": "SnTe3", "space_group": "Cmcm", "property": "relaxed structure and formation energy", "method": {"name": "r²SCAN+rVV10", "program": "dft", "known_error": "On layered crystals in our tests, it missed measured formation enthalpies by 0.08 eV per atom and volumes by 1.9% on average. Its competing phases and elements may have used any of our builds. Put on one zero, their energies agreed within 0.13 meV per atom in nine of ten, but about one magnetic run in fifty ended in another state."}, "notes": ["A learned potential took the relaxation's first steps, and DFT finished it. No distortion of lower symmetry was looked for, except any that an order of spins or orbitals brings, so the crystal may be unstable against one.", "The values with spin–orbit coupling rest on a further run, with no atom moved. All the others leave it out.", "The hull is built from a list of measured and predicted phases of these elements, in the same method. Most of those were relaxed by a learned potential and then loosely by DFT, which in a few left the potential's cell as it was.", "The states at the Fermi level are averaged over about 0.1 eV.", "A label such as Te1 counts that element's sites, in the structure's order.", "The formation energy is relative to grey Sn and trigonal Te."], "values": {"formation_energy_eV_per_atom": -0.081, "energy_above_hull_meV_per_atom": 66, "cohesive_energy_eV_per_atom": 2.83, "band_gap_eV": 0.0, "states_at_fermi_level_per_eV_per_atom": 0.59, "unenhanced_sommerfeld_coefficient_mJ_per_K2_per_mol_of_atoms": 1.39, "density_g_per_cm3": 6.52, "volume_Å3_per_atom": 31.95, "magnetic_order": "none", "formation_energy_with_spin_orbit_eV_per_atom": -0.08, "band_gap_with_spin_orbit_eV": 0.0, "states_at_fermi_level_with_spin_orbit_per_eV_per_atom": 0.58, "dimensions_of_bonding": 2, "is_polar": false, "nearest_neighbours_Å": {"Sn–Te": 3.07, "Te–Te": 3.08}, "neighbours": {"Sn": "6 Te (1 at 3.07, 4 at 3.09 and 1 at 3.15 Å) [SnTe₆ octahedron, angles 84 to 96°]", "Te1": "4 Te at 3.08 Å and 1 Sn at 3.15 Å", "Te2": "5 Sn (1 at 3.07 and 4 at 3.09 Å)", "Te3": "4 Te at 3.08 Å"}, "lowest_mixture_of_other_formulas": [{"formula": "Sn3Te4", "space_group": "R-3m", "share_of_atoms": 0.583, "formation_energy_eV_per_atom": -0.252, "structure_is_from": "Alexandria"}, {"formula": "Te", "share_of_atoms": 0.417}], "energy_above_that_mixture_meV_per_atom": 66}, "structure": {"cell": {"a": 4.355, "b": 27.063, "c": 4.337}, "sites": [["Sn", "4c", 0, 0.1876, 0.25], ["Te", "4c", 0, 0.0713, 0.25], ["Te", "4c", 0, 0.3012, 0.25], ["Te", "4c", 0, 0.4355, 0.25]], "relaxed_in": "r²SCAN+rVV10", "before_relaxation": {"source": "a calculated one from the Alexandria database", "space_group": "Cmcm", "cell": {"a": 4.313, "b": 28.728, "c": 4.342}, "sites": [["Sn", "4c", 0, 0.1883, 0.25], ["Te", "4c", 0, 0.0779, 0.25], ["Te", "4c", 0, 0.3007, 0.25], ["Te", "4c", 0, 0.4426, 0.25]]}}, "notes_on_the_results": {"notes": ["Through its 6 Te, Sn shares edges with 8 Sn, and corners with 4 Sn (Sn–Te–Sn 169°).", "The strongest bonds, judged by their lengths, form layers, and the shortest contact between those is Te–Te at 4.11 Å.", "Another structure of this formula, one from Alexandria in space group P4/mmm, lies 5 meV per atom below the crystal. That structure has a formation energy of −0.086 eV per atom and 31.8 Å³ per atom, and is listed with 4 atoms in its primitive cell. On its own mesh of k-points, that structure's gap is zero in r²SCAN+rVV10.", "No moments survive from a start with parallel spins."]}, "run_times": {"relaxation_and_ground_state": ["The learned potential PET-MAD, first guess at the structure, which DFT may not use (8 atoms): 14 s on 4 vCPUs (Intel Xeon).", "r²SCAN+rVV10 single point, 3 runs (8 atoms): from 13 s (42 k-points, spin-polarised) to 22 s (128 k-points, spin-polarised, light settings) on 4 vCPUs (AMD EPYC), summing to 48 s.", "r²SCAN+rVV10 relaxation, 3 runs (8 atoms): from 17 s (243 k-points, 8 steps) to 46 s (336 k-points, 17 steps) on 16 vCPUs (AMD EPYC), summing to 86 s.", "r²SCAN+rVV10 single point with band energies (8 atoms, 243 k-points, bands at 168 k-points): 11 s on 16 vCPUs (AMD EPYC).", "r²SCAN+rVV10 single point with density of states (8 atoms, 100 k-points, 800-point k-mesh for the density of states): 11 s on 16 vCPUs (AMD EPYC).", "r²SCAN+rVV10+SOC single point with density of states (8 atoms, 100 k-points, 800-point k-mesh for the density of states): 23 s on 16 vCPUs (AMD EPYC).", "Together these used 39 vCPU-minutes."]}}